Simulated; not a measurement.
{"material": "amorphous SiO₂/largely crystalline HfO₂ with an oxide layer of 50% Cs and 50% Gd", "family": "dipole layers between amorphous silica and largely crystalline hafnia", "design": {"dopant": "Gd", "codopant": "Cs", "share": 50}, "added_cations_1e14_per_cm2": {"Cs": 3.63, "Gd": 3.63}, "method": "Learned potentials made this structure. NEP89 quenched the two films, and PET-MAD relaxed them, and then, with every mass set to 25 u, melted the middle of the stack at 5000 K, held it at 3200 K for 4.5 ps, cooled it to 1400 K in 9 ps and then to 100 K, and relaxed it. r²SCAN in VASP at 420 eV (PAW, Γ point, dipole correction) then relaxed it for up to 12 steps, towards 0.12 eV/Å. Atoms tagged 0 stayed where the potentials put them, and those tagged 2 moved as one body. A threshold shift is the vacuum step of a blank, which is the same stack with a layer of HfO₂, less this stack's. The learned potential is poor for open 4f shells, so it melted Y in place of Gd, and only the DFT relaxation tells the two apart. There Gd is trivalent, with its 4f electrons held in the core, so their levels are left out of the gap. Our DFT code has no PAW file of Eu, Gd or Yb with 4f in the core, so VASP calculated these cells. The undoped ones are our DFT code's.", "check_against_measurements": "This method missed its check: for six elements, differences between mean shifts were 0.32 V off, where 0.25 was allowed and predicting no change gives 0.44. That supports a large change's direction, and not its size. The other quantities are unchecked. No measured shift was compared for Cs. Measured with Gd alone, in other stacks: about −0.35 V from a cap of unknown dose, though +0.11 V without the gate's silicon overlayer (Caraveo-Frescas et al., Applied Physics Letters, 2012).", "limits": "There is no silicon channel, gate metal or fixed charge, and the layer was put at the interface by hand. The potentials have no explicit long-range electrostatics. PET-MAD's energies favour large dipoles more than r²SCAN's do, so it probably exaggerates differences between layers. The slab's free faces can set its gap. The melt's height is fixed by an assumed volume for each oxide, which the added thickness mostly repeats.", "note": "This is one small glass. Its step scatters from glass to glass by 0.6 to 1.2 V, depending on the layer, so only the mean of many is a prediction. A state's shares are of its weight inside VASP's PAW spheres, and another division would give other shares.", "zero_of_the_shifts": "The blank only adds HfO₂ to HfO₂, which should shift nothing, yet its vacuum step lies 0.26 ± 0.05 V from that of the stack with no layer, for an unknown cause. So the zero of these shifts is unsure by about that much, and those from the blank were mostly more negative than the measured ones.", "threshold_shift_of_all_cells_V": {"mean": -1.103, "standard_error": 0.09, "cells": 126, "mean_from_the_stack_with_no_layer": -0.842}, "r2SCAN": {"vacuum_step_hafnia_less_silica_eV": 0.942, "slab_gap_eV": 2.86, "highest_filled_state_shares": {"O": 0.9, "Si": 0.0, "Hf": 0.05, "Gd": 0.05, "Cs": 0.01}, "lowest_empty_state_shares": {"O": 0.64, "Si": 0.31, "Hf": 0.0, "Gd": 0.02, "Cs": 0.03}, "threshold_shift_V": -2.941, "largest_force_left_eV_per_angstrom": 0.234, "dopants": {"Cs": {"effective_coordination_number": 5.67, "oxygen_bond_angstrom": 3.136, "share_of_its_oxygens_on_Si": 0.33, "share_of_its_oxygens_on_Hf": 0.67}, "Gd": {"effective_coordination_number": 5.33, "oxygen_bond_angstrom": 2.27, "share_of_its_oxygens_on_Si": 0.11, "share_of_its_oxygens_on_Hf": 0.89}}, "Si_O_Si_bridges": 47, "oxygens_on_one_Si": 2, "O_O_bonds": 0}, "HSE06_on_that_structure": {"slab_gap_eV": 3.841}, "structure_from_the_learned_potentials": {"cell_angstrom": [10.5, 10.5, 30.0], "elements": "O O O O Si O O Si O O O Si O O Si O O Si O O O O O O O O O O Si O Si O Si O O Si O Si O O O O Si O Si O O Si O O Si Si Si O O Si O O O O O Si Si O Si Si O Si Si Si O O O O O O O O O O O Hf Hf O Hf Hf O O O O O O O O O O O O O Hf O Hf O Hf O O O Hf O O O O Hf O O O O O Hf O Hf O Hf Hf Hf Hf Hf Hf Hf Hf O O O Hf Hf O O Hf O O O Hf O Hf O O Gd Cs Gd Cs O Cs Cs O O O O O Gd Gd", "tags": "1011110101001111001100110100100110001000100101010101011100000001010010011121111122212121112221212222221212111222111122121121111121221222222211121111111111111111", "positions_angstrom": [[1.164, 1.851, 10.133], [8.316, 8.392, 5.573], [4.197, 3.925, 11.795], [0.76, 0.136, 12.153], [1.132, 1.696, 11.759], [8.793, 4.674, 12.63], [6.318, 6.711, 5.395], [4.139, 2.28, 11.728], [1.421, 1.264, 5.648], [6.528, 0.44, 10.595], [6.534, 1.057, 6.073], [5.37, 5.598, 6.086], [4.569, 9.304, 10.42], [4.546, 5.156, 9.649], [8.946, 7.608, 10.947], [10.426, 2.653, 12.28], [9.181, 1.003, 5.715], [1.27, 0.757, 8.945], [7.71, 0.277, 13.158], [7.754, 2.438, 11.691], [0.269, 9.429, 5.849], [5.67, 9.144, 5.881], [8.144, 7.19, 12.266], [3.188, 7.363, 9.322], [2.613, 5.385, 7.689], [7.114, 5.949, 14.39], [7.86, 4.992, 8.251], [8.038, 2.604, 7.431], [4.922, 5.281, 11.218], [3.978, 0.631, 5.849], [2.709, 4.539, 6.305], [9.301, 6.298, 10.07], [3.672, 8.017, 10.735], [3.137, 3.019, 6.602], [5.168, 0.045, 8.147], [8.206, 8.943, 8.473], [1.228, 9.815, 9.708], [0.126, 0.5, 6.232], [1.202, 4.577, 5.713], [2.591, 0.856, 8.019], [2.62, 2.026, 12.319], [9.595, 8.329, 7.895], [6.825, 8.054, 6.156], [6.421, 5.295, 11.775], [2.78, 1.459, 6.518], [4.208, 1.499, 10.278], [8.992, 4.563, 5.911], [7.561, 5.78, 12.891], [10.44, 6.802, 5.921], [5.374, 1.665, 12.605], [10.389, 5.257, 6.394], [1.042, 9.306, 11.226], [3.793, 6.082, 8.53], [10.363, 8.246, 11.449], [9.42, 3.757, 10.165], [6.893, 1.095, 12.083], [3.939, 5.173, 5.418], [8.042, 10.459, 7.908], [7.034, 8.044, 7.785], [0.086, 0.824, 7.844], [4.993, 6.322, 7.487], [9.786, 8.22, 6.279], [7.77, 4.099, 6.901], [8.193, 8.742, 10.07], [9.235, 4.966, 9.12], [5.136, 0.211, 9.783], [6.305, 4.276, 6.243], [5.329, 0.082, 6.524], [9.043, 3.363, 11.703], [7.97, 1.132, 6.796], [10.423, 5.112, 8.028], [4.266, 6.759, 11.627], [2.057, 7.582, 17.151], [2.225, 5.572, 19.285], [5.731, 7.046, 24.551], [4.626, 6.936, 20.828], [4.493, 0.059, 20.891], [4.303, 1.793, 18.895], [9.802, 0.048, 20.983], [10.046, 8.821, 18.921], [8.494, 1.795, 22.789], [1.774, 8.792, 24.178], [4.36, 0.043, 23.078], [4.55, 8.974, 18.576], [9.608, 3.545, 23.078], [5.883, 5.275, 20.426], [5.772, 5.289, 22.595], [9.89, 5.181, 18.958], [7.416, 8.43, 18.37], [10.204, 7.051, 20.826], [8.173, 7.041, 24.604], [2.922, 0.042, 24.602], [3.245, 5.293, 22.79], [9.457, 3.135, 16.851], [0.481, 7.044, 24.55], [1.783, 0.321, 20.467], [5.731, 3.542, 24.553], [0.524, 8.791, 22.593], [2.922, 3.542, 24.605], [1.773, 5.292, 24.177], [8.173, 0.042, 24.602], [7.026, 8.791, 24.179], [4.675, 5.076, 18.757], [1.774, 1.79, 24.178], [2.377, 8.455, 19.706], [0.522, 5.293, 22.591], [9.933, 1.768, 18.873], [0.704, 8.99, 20.543], [4.87, 6.956, 16.851], [3.245, 1.794, 22.789], [8.496, 8.792, 22.789], [8.493, 5.294, 22.788], [8.851, 7.014, 18.996], [7.55, 5.315, 17.93], [0.644, 1.574, 15.014], [7.184, 1.946, 18.399], [8.172, 3.544, 24.605], [5.772, 1.784, 22.596], [3.553, 7.094, 18.426], [0.521, 1.784, 22.594], [3.246, 3.657, 19.159], [9.586, 0.012, 16.655], [7.024, 1.791, 24.18], [5.941, 1.834, 20.243], [8.516, 3.557, 18.557], [0.662, 5.13, 20.474], [3.29, 10.4, 19.179], [0.419, 8.745, 16.91], [4.359, 3.544, 23.082], [0.436, 1.809, 20.575], [2.922, 7.042, 24.603], [5.773, 8.79, 22.595], [1.808, 3.337, 20.526], [9.61, 0.043, 23.076], [7.025, 5.292, 24.18], [3.245, 8.792, 22.788], [0.482, 3.544, 24.547], [4.36, 7.044, 23.079], [5.732, 0.044, 24.551], [0.481, 0.043, 24.55], [9.816, 3.546, 20.98], [0.541, 1.745, 16.979], [7.332, 6.723, 20.361], [9.61, 7.043, 23.076], [7.078, 3.609, 20.27], [1.726, 0.008, 17.604], [6.003, 8.704, 20.301], [0.69, 5.206, 16.006], [8.422, 0.043, 18.679], [3.61, 9.25, 15.173], [4.55, 3.554, 20.93], [1.308, 5.571, 12.081], [5.635, 3.244, 16.219], [2.031, 2.984, 17.65], [7.042, 0.164, 20.34], [9.401, 7.32, 16.956], [0.477, 8.919, 14.924], [2.403, 8.514, 11.639], [6.959, 6.876, 16.56], [9.767, 0.093, 14.467]]}, "structure_after_r2SCAN": {"cell_angstrom": [10.5, 10.5, 30.0], "elements": "O O O O Si O O Si O O O Si O O Si O O Si O O O O O O O O O O Si O Si O Si O O Si O Si O O O O Si O Si O O Si O O Si Si Si O O Si O O O O O Si Si O Si Si O Si Si Si O O O O O O O O O O O Hf Hf O Hf Hf O O O O O O O O O O O O O Hf O Hf O Hf O O O Hf O O O O Hf O O O O O Hf O Hf O Hf Hf Hf Hf Hf Hf Hf Hf O O O Hf Hf O O Hf O O O Hf O Hf O O Gd Cs Gd Cs O Cs Cs O O O O O Gd Gd", "tags": "1011110101001111001100110100100110001000100101010101011100000001010010011121111122212121112221212222221212111222111122121121111121221222222211121111111111111111", "positions_angstrom": [[1.183, 1.83, 10.136], [8.316, 8.392, 5.573], [4.257, 3.9, 11.812], [0.77, 0.098, 12.064], [1.149, 1.673, 11.78], [8.77, 4.649, 12.564], [6.318, 6.711, 5.395], [4.14, 2.264, 11.719], [1.421, 1.264, 5.648], [6.543, 0.527, 10.434], [6.534, 1.057, 6.073], [5.37, 5.598, 6.086], [4.582, 9.32, 10.426], [4.44, 5.071, 9.609], [8.943, 7.584, 10.936], [10.508, 2.707, 12.261], [9.181, 1.003, 5.715], [1.27, 0.757, 8.945], [7.51, -0.07, 12.921], [7.88, 2.295, 11.776], [0.269, 9.429, 5.849], [5.67, 9.144, 5.881], [8.108, 7.159, 12.236], [3.254, 7.405, 9.271], [2.613, 5.385, 7.689], [6.711, 5.715, 14.047], [7.86, 4.992, 8.251], [8.038, 2.604, 7.431], [4.916, 5.237, 11.144], [3.978, 0.631, 5.849], [2.709, 4.539, 6.305], [9.297, 6.3, 10.039], [3.702, 8.007, 10.717], [3.137, 3.019, 6.602], [5.168, 0.045, 8.147], [8.206, 8.943, 8.473], [1.219, 9.777, 9.63], [0.126, 0.5, 6.232], [1.202, 4.577, 5.713], [2.591, 0.856, 8.019], [2.644, 1.99, 12.34], [9.595, 8.329, 7.895], [6.825, 8.054, 6.156], [6.5, 5.259, 11.402], [2.78, 1.459, 6.518], [4.164, 1.499, 10.255], [8.992, 4.563, 5.911], [7.479, 5.69, 12.682], [10.44, 6.802, 5.921], [5.398, 1.623, 12.531], [10.389, 5.257, 6.394], [1.05, 9.281, 11.154], [3.793, 6.082, 8.53], [10.338, 8.264, 11.433], [9.359, 3.715, 10.122], [6.878, 1.017, 11.984], [3.939, 5.173, 5.418], [8.042, 10.459, 7.908], [7.034, 8.044, 7.785], [0.086, 0.824, 7.844], [4.993, 6.322, 7.487], [9.786, 8.22, 6.279], [7.77, 4.099, 6.901], [8.191, 8.728, 10.059], [9.235, 4.966, 9.12], [5.107, 0.23, 9.765], [6.305, 4.276, 6.243], [5.329, 0.082, 6.524], [9.093, 3.322, 11.689], [7.97, 1.132, 6.796], [10.423, 5.112, 8.028], [4.316, 6.739, 11.569], [1.429, 6.544, 16.749], [1.546, 4.526, 18.911], [5.018, 5.991, 24.122], [3.93, 5.878, 20.361], [3.813, -0.984, 20.488], [3.618, 0.751, 18.505], [9.117, -1.002, 20.538], [9.423, 7.79, 18.516], [7.78, 0.74, 22.36], [1.06, 7.737, 23.748], [3.647, -1.012, 22.649], [3.869, 7.941, 18.161], [8.894, 2.49, 22.649], [5.205, 4.232, 20.039], [5.059, 4.235, 22.166], [9.221, 4.133, 18.544], [6.791, 7.416, 17.962], [9.521, 5.998, 20.382], [7.46, 5.986, 24.174], [2.208, -1.012, 24.173], [2.532, 4.238, 22.36], [8.787, 2.052, 16.469], [-0.233, 5.99, 24.12], [1.094, -0.731, 20.071], [5.018, 2.487, 24.124], [-0.19, 7.736, 22.163], [2.208, 2.487, 24.176], [1.06, 4.237, 23.748], [7.459, -1.013, 24.172], [6.312, 7.737, 23.749], [4.004, 4.038, 18.363], [1.061, 0.736, 23.748], [1.715, 7.415, 19.309], [-0.191, 4.238, 22.162], [9.289, 0.763, 18.48], [0.04, 7.951, 20.149], [4.127, 5.909, 16.446], [2.531, 0.739, 22.36], [7.782, 7.737, 22.359], [7.78, 4.239, 22.358], [8.255, 5.966, 18.591], [6.922, 4.256, 17.446], [0.22, 0.709, 14.727], [6.502, 0.933, 17.985], [7.459, 2.489, 24.176], [5.058, 0.73, 22.166], [2.867, 6.03, 18.083], [-0.192, 0.729, 22.164], [2.584, 2.635, 18.806], [9.067, -0.993, 16.25], [6.311, 0.736, 23.75], [5.258, 0.815, 19.84], [7.842, 2.522, 18.154], [-0.035, 4.06, 20.078], [2.63, 9.36, 18.845], [-0.173, 7.72, 16.55], [3.646, 2.489, 22.652], [-0.23, 0.766, 20.186], [2.208, 5.987, 24.174], [5.059, 7.736, 22.166], [1.115, 2.292, 20.115], [8.897, -1.011, 22.647], [6.311, 4.238, 23.75], [2.531, 7.738, 22.359], [-0.232, 2.49, 24.118], [3.646, 5.99, 22.649], [5.018, -1.011, 24.122], [-0.233, -1.012, 24.12], [9.122, 2.492, 20.548], [-0.05, 0.742, 16.673], [6.663, 5.639, 19.871], [8.897, 5.988, 22.647], [6.388, 2.582, 19.846], [1.122, -0.994, 17.251], [5.349, 7.662, 19.899], [-0.089, 4.084, 15.666], [7.79, -0.971, 18.314], [3.213, 8.657, 15.284], [3.866, 2.505, 20.512], [1.429, 5.975, 13.14], [4.898, 2.312, 15.896], [1.404, 1.982, 17.289], [6.353, -0.83, 19.941], [8.85, 6.309, 16.589], [0.068, 7.952, 14.561], [2.402, 8.483, 11.58], [6.255, 5.97, 16.269], [9.366, -0.776, 14.104]]}, "run_times": ["melt and quench of 2 cells with the learned potential PET-MAD, 64 runs (160 atoms): 2,176 to 5,678 s each on 4 vCPUs (AMD EPYC, Intel Xeon).", "r²SCAN relaxation in VASP, 126 runs (160 atoms): 1,190 to 7,216 s each on 16 vCPUs (AMD EPYC, Intel Xeon).", "HSE06 single point in VASP, 4 runs (160 atoms): 1,273 to 1,780 s each on 16 vCPUs (AMD EPYC, Intel Xeon)."]}